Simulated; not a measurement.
{"what": "Modifying a surface, as before an etch: OH replaced by F, on amorphous HfO₂ with 6.7 OH per nm²", "coverage": "1 exchange in the cell, which is 0.8 per nm²", "series": "The coverage changes, through 1, 2, 4, 6 and 8 in the cell.", "method": "Plane-wave PAW DFT in our DFT code, with a smooth cutoff centred on 570 eV, a Γ-centred 2×2 mesh, a dipole correction, and Gaussian smearing of 0.02 eV, extrapolated to zero. Slabs and gases were relaxed in r²SCAN+rVV10. RPBE, rev-vdW-DF2 and HSE06 are single points on the r²SCAN+rVV10 structures and lattice, and of those only rev-vdW-DF2 has dispersion. The cell keeps the untreated lattice, so a modified layer can be strained. Energies have no zero-point, thermal or spin–orbit terms, and none is a barrier. Each slab's energy had a search for lower electronic states, spin-polarised ones included (a lighter one in HSE06). Each gas is the lowest of a few shapes, in each functional's own lowest spin, which needn't be the measured ground state.", "starting_surface": "Hf₂₈H₁₄O₆₃, over 119.5 Å². The slab was cut from a glass that the learned potential PET-MAD-S 1.6 quenched from the melt, and that r²SCAN+rVV10 relaxed to zero stress. Its lower part is held, and carries three split water molecules. That potential placed the water, and annealed the slab, and r²SCAN+rVV10 then chose among several forms. This is one patch of 1.2 nm² of one glass, whose sites differ from each other and from other patches'.", "search": "Basin hopping with short anneals, on the learned potentials PET-MAD-XS and PET-MAD-S (1.6), which have no spin, tried 4,668 structures, with the added atoms on the surface, in its bonds and beneath it. The lowest structures with other added elements were also tried here, first on a learned potential. The surface's own atoms could move, but none was added or lost beyond the exchange, which fixes only the net composition. A structure didn't count if a molecule had come off (but for a hydride that hydrogen bonds hold), if two like added atoms had bonded, if one lay among the held atoms, or if it stood over 6 Å above the starting top. DFT calculated 16 of them and relaxed 16, with PET-MAD-S choosing the optimiser's steps. The lowest in this cell needn't be the real surface's form, nor one that it can reach.", "known_errors": "This surface's values haven't been checked against measurements. On elemental metals, r²SCAN+rVV10 overbound 14 measured adatoms by a mean 12% of their bonds (0.41 eV), and RPBE erred by 5%. Against nine measured enthalpies of reactions among main-group gases, the bare electronic energies were off by a mean 2% (0.16 eV) in r²SCAN+rVV10, 8% in RPBE, 5% in rev-vdW-DF2 and 2% in HSE06. Against four of tungsten's fluorides, which also lack spin–orbit coupling, r²SCAN+rVV10 overbound by a mean 7% (0.9 eV). Removal energies haven't been checked against measurements, and aren't etch rates. They can jump by several eV between coverages, with how well the hole heals. Of about 1,600 whose remaining atoms another calculation also reached, a fifth were over 10% lower with the rest in its lowest known form. RPBE's removal energies can be far below the others'. In one test each on Si, TiN and HfO₂, relaxing the slabs in RPBE at its own volume raised them by 1, 5 and 19% (up to 0.65 eV), which closed under a fifth of that difference. A second search, twice as hard and from another seed, ended over 0.05 eV a cell above or below the first in 3 of 78 plain overlayers, and in 33 of 76 rebuilt layers. Those 33 differed by a median 3% of the mean reaction energy (0.04 eV), and four by over 10%. On the same structures and one k-point, VASP differed from our DFT code by a mean 0.7% in both 173 reaction energies (0.01 eV) and 100 removal energies (0.03 eV).", "lowest_structure_in_r²SCAN+rVV10": "The added atoms lie on the surface, and break none of its back bonds.", "reaction_energies_eV (negative is downhill)": [{"reaction": "OH(surface) + HF(g) → F(surface) + H₂O(g)", "mean_from_the_starting_surface": {"r²SCAN+rVV10": -0.75, "RPBE": -0.79, "rev-vdW-DF2": -0.72, "HSE06": -0.77}, "methods_on_its_sign": "they agree"}, {"reaction": "OH(surface) + 1/2 F₂(g) → F(surface) + 1/2 O₂(g) + 1/2 H₂(g)", "mean_from_the_starting_surface": {"r²SCAN+rVV10": -1.08, "RPBE": -1.13, "rev-vdW-DF2": -1.0, "HSE06": -1.06}, "methods_on_its_sign": "they agree"}], "the_modified_layer": {"about": "All in r²SCAN+rVV10, as means over each group. For the surface's own atoms, two numbers are the values before and after the modification. Bonds are judged by distance. A back bond joins two of the starting surface's atoms, other than H and terminal groups, and counts as broken once it's 25% longer or another atom has gone into it. ICOHP (more negative for a stronger covalent bond, and not a bond energy) and the bond order ICOBI come from our DFT code's own, still provisional projection, and compare only between bonds of the same elements. Bader's charges are left out where their basins are in doubt. Löwdin's depend on the projection, and show only trends.", "added_atoms": [{"atoms": "1 F, bonded to 1 Hf", "height_over_those_Å": 1.68, "Bader_charge_e": -0.76, "Löwdin_charge_e": -0.52, "F–Hf": {"length_Å": 1.974, "ICOHP_eV": -6.21, "ICOBI": 0.69}}], "lowest_and_highest_added_atom_over_the_starting_top_Å": [-0.55, -0.55], "mean_distance_to_the_nearest_like_added_atom_Å": {"F": 10.82}, "the_surface's_atoms": [{"atoms": "1 Hf, bonded to 1 F of the added atoms", "rise_Å": -0.02, "Bader_charge_e": [2.74, 2.76], "change_of_Löwdin_charge_e": 0.06, "back_bonds_an_atom": {"before": 6.0, "kept": 6.0}, "kept_back_bonds": {"to": "O", "length_Å": [2.186, 2.177], "ICOHP_eV": [-4.06, -4.12], "ICOBI": [0.494, 0.5]}}], "broken_back_bonds_in_the_cell": 0}, "levels_eV": {"about": "The edges are the highest filled and lowest empty levels on the mesh, from the vacuum over the top face. The whole slab's are often states of its untreated back. They are a thin slab's, which may be surface states, and aren't the bulk's ionisation energy or electron affinity.", "edges": {"r²SCAN+rVV10": {"before": {"whole_slab": [-5.67, -1.39]}, "after": {"whole_slab": [-5.97, -1.68]}}, "HSE06": {"before": {"whole_slab": [-6.37, -1.06]}, "after": {"whole_slab": [-6.67, -1.29]}}}, "rise_of_the_vacuum_level_over_the_held_atoms'_potential": {"r²SCAN+rVV10": 0.29, "RPBE": 0.28, "rev-vdW-DF2": 0.29, "HSE06": 0.3}}, "other_structures": {"others_that_r²SCAN+rVV10_relaxed_to_within_0.01_to_0.2_eV_a_cell": 4, "some_with_other_sites_or_bonds (which needn't be the next lowest)": [{"r²SCAN+rVV10_energy_above_this_one_eV_a_cell": 0.11, "added_atoms": "1 F bonded to 1 Hf. Broken bonds of the surface's own: 2. New ones: 2."}]}, "structure": {"about": "Relaxed in r²SCAN+rVV10, in Cartesian Å, and without its 76 deepest atoms.", "cell": [[11.045, 0.0, 0.0], [-0.301, 10.819, 0.0], [0.0, 0.0, 32.0]], "added": ["F 4.95 5.37 14.45"], "others": ["H 5.54 2.94 14.42", "H 3.14 6.93 13.98", "H 1.68 4.16 13.63", "H 6.16 7.15 13.61", "O 5.06 2.81 13.60", "H 2.52 10.73 13.46", "O 2.35 3.59 13.24", "O 2.99 6.45 13.16", "H 6.16 9.77 13.01", "O 6.67 7.66 12.96", "Hf 4.19 4.65 12.78", "O 6.25 10.70 12.71", "O 3.12 10.68 12.71", "Hf 4.94 1.32 12.10", "O 1.00 8.61 11.86", "O 5.88 5.33 11.84", "O 0.75 5.05 11.82", "O 9.47 6.84 11.62", "O 9.63 10.52 11.39", "Hf 7.43 6.70 11.38", "Hf 1.93 6.80 11.37", "O 3.90 2.85 11.30", "Hf 1.86 3.32 11.16", "Hf 7.91 0.13 11.14", "O 6.56 1.86 11.09", "O 1.58 1.22 11.07", "O 3.20 5.19 11.00"]}, "beyond_DFT": {"method": "The RPA is exact exchange and the random-phase approximation's correlation on PBEsol's orbitals, in our DFT code, as single points without spin on the r²SCAN+rVV10 structures, and rSE adds renormalised single excitations. The slabs have one shifted k-point, or 2×2 where that needed a large correction, and 10 Å or more of vacuum, and the response a cutoff of 200 eV, with our DFT code's own corrections for the mesh and that cutoff. A 2×2 mesh moved three such energies by at most 2%, and six with large corrections by 1 to 22% (about 0.02 eV at most). 400 eV moved three on Si(100) by about 1%. These values haven't been checked against measurements.", "k_mesh": "1×1", "reaction": "OH(surface) + HF(g) → F(surface) + H₂O(g)", "mean_from_the_starting_surface_eV": {"RPA": -0.72, "RPA+rSE": -0.78}, "doubts": ["rSE may overbind on a metal with an empty d shell: against 13 measured adsorptions on TiO₂ it did so by a mean 29% (0.23 eV), where the plain RPA erred by 8%."]}, "run_times": ["r²SCAN+rVV10 relaxation of the starting surface in our DFT code, with other functionals' single points (105 atoms): 673 s on 16 vCPUs (AMD EPYC).", "r²SCAN+rVV10 relaxations of a gas in our DFT code, with other functionals' single points, 5 runs (2 to 3 atoms): 29 to 1,851 s each on 8 vCPUs (AMD EPYC).", "r²SCAN+rVV10 relaxations with the treatment undone, in our DFT code (105 atoms): 708 s on 16 vCPUs (AMD EPYC).", "HSE06 single points in our DFT code, from r²SCAN+rVV10's states, 2 runs (104 to 105 atoms): 56 to 58 s each on one H200.", "basin hopping on the learned potentials PET-MAD-XS and PET-MAD-S (1.6), 2 runs (104 atoms): 873 to 1,820 s each on 16 vCPUs (AMD EPYC, Intel Xeon).", "r²SCAN+rVV10 relaxations of a coverage's candidates in our DFT code, with other functionals' single points (104 atoms): 4,326 s on 16 vCPUs (AMD EPYC).", "relaxations with a learned potential, and not DFT (104 atoms): 3 s on one shared H100.", "a look for atoms to remove, on the learned potential PET-MAD-S (1.6): 2 s on 16 vCPUs (Intel Xeon).", "the RPA on PBEsol's orbitals, in our DFT code, 3 runs (2 to 105 atoms): 10 to 66 s each on one H200.", "the RPA on PBEsol's orbitals, in our DFT code (3 atoms): 14 s on one H100."]}